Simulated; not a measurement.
{"formula": "Ga2AsP", "space_group": "R3m", "property": "lattice thermal conductivity", "of": {"temperature_K": 300}, "method": {"name": "the phonons' Boltzmann equation with three-phonon, four-phonon and isotope scattering, and wave-like tunnelling between branches, on forces from r²SCAN", "program": "The DFT code, phono3py 4.13 and FourPhonon 1.3, with our own scripts for the force constants", "known_error": "In our test of r²SCAN near 300 K on 44 crystals that are bonded in three dimensions, it lay typically 13% above single crystals' measured values and 50% above polycrystals', and one in ten was off by a factor of 2."}, "notes": ["As and P are ordered here on sites with like surroundings, over which a real sample may mix them at random. The conductivity is the ordered model's. Scattering by disorder is left out, so the disordered alloy's may be several times lower, above all where it mixes unlike masses.", "The conductivity is a mean over directions, for the perfect lattice as it is at 0 K, whether or not that survives to this temperature.", "The force constants were fitted to the forces in 150 randomly displaced supercells, with Born charges found by perturbation theory with r²SCAN.", "The strongest bonds set the cubic forces' share, which says little of a loosely held atom.", "The carriers' medians are weighted by the heat that each mode carries, and that of the free path needn't be the product of the other two. These medians follow whichever modes still carry the heat, so more scattering can raise them.", "Branches are counted from the lowest at each wavevector.", "The phonons' mesh has 3,249 wavevectors, and a listed mode's share of the heat is that of all its equivalent wavevectors together. The modes nearest Γ also stand for the longer waves that the mesh misses, so their shares, and those of the lowest frequencies, depend on the mesh.", "The grains' walls are taken to scatter every phonon.", "Wavevectors q are in the reciprocal axes of the conventional cell.", "The remaining notes are on the crystal's structure and ground state.", "The gap in r²SCAN is typically 20 to 30% too narrow, by our tests."], "caution": "The crystal's structure or ground state is in some doubt; see the notes after the results.", "values": {"conductivity_W_per_m_K": 42, "conductivity_by_axis_W_per_m_K": {"a": 43, "b": 43, "c": 39}, "isotopically_pure_conductivity_W_per_m_K": 43, "conductivity_in_100_nm_grains_W_per_m_K": 14, "lattice_thermal_diffusivity_mm2_per_s": 24, "isochoric_heat_capacity_MJ_per_m3_K": 1.74, "heat_carriers": {"median_free_path_nm": 340, "median_speed_km_per_s": 2.9, "median_lifetime_ps": 110, "percent_of_heat_capacity_that_carries_half_the_heat": 1.2}, "frequency_below_which_heat_is_carried_cm-1": {"50%": 58, "90%": 115}, "percent_of_heat_by_frequency_cm-1": {"0 to 20": 7, "20 to 40": 18, "40 to 60": 28, "60 to 80": 17, "80 to 100": 12, "100 to 120": 9, "120 to 140": 3, "140 to 160": 2, "over 160": 4}, "percent_of_heat_by_branch": {"1": 32, "2": 26, "3": 23, "4": 7, "5": 9, "6": 2, "7 to 12": 1}, "modes_that_carry_the_most_heat": [{"branch": 1, "at": "q = (1/19, 0, 0)", "equivalent_wavevectors": 6, "frequency_cm-1": 16, "speed_km_per_s": 3.2, "lifetime_ps": 900, "percent_of_heat": 3.2}, {"branch": 3, "at": "q = (1/19, 0, 1/3)", "equivalent_wavevectors": 6, "frequency_cm-1": 41, "speed_km_per_s": 5.3, "lifetime_ps": 280, "percent_of_heat": 2.8}, {"branch": 3, "at": "q = (1/19, 0, 0)", "equivalent_wavevectors": 6, "frequency_cm-1": 30, "speed_km_per_s": 5.8, "lifetime_ps": 230, "percent_of_heat": 2.8}, {"branch": 3, "at": "q = (0, 1/19, 1/3)", "equivalent_wavevectors": 6, "frequency_cm-1": 44, "speed_km_per_s": 5.5, "lifetime_ps": 250, "percent_of_heat": 2.6}, {"branch": 3, "at": "q = (1/19, 1/19, 1/3)", "equivalent_wavevectors": 12, "frequency_cm-1": 58, "speed_km_per_s": 5.3, "lifetime_ps": 150, "percent_of_heat": 2.3}, {"branch": 2, "at": "q = (1/19, 0, 0)", "equivalent_wavevectors": 6, "frequency_cm-1": 17, "speed_km_per_s": 3.3, "lifetime_ps": 530, "percent_of_heat": 2.1}, {"branch": 1, "at": "q = (0, 1/19, 1/3)", "equivalent_wavevectors": 6, "frequency_cm-1": 21, "speed_km_per_s": 2.7, "lifetime_ps": 840, "percent_of_heat": 2.1}, {"branch": 3, "at": "q = (1/19, 1/19, 0)", "equivalent_wavevectors": 6, "frequency_cm-1": 50, "speed_km_per_s": 5.3, "lifetime_ps": 210, "percent_of_heat": 1.6}], "heat_capacity_weighted_anharmonic_linewidth_percent_of_frequency": 0.56, "cubic_forces_at_classical_thermal_displacements_percent_of_harmonic": 15, "four_phonon_percent_of_heat_carrying_phonons_scattering": 8, "tunnelling_percent_of_conductivity": 0}, "measured": ["Measured on GaP0.5As0.5 (alloy, F-43m): thermal conductivity 0.14 W/(cm K) (polycrystal, 273 K, Te-, Se- or Si-doped, n = 2-4e18 cm-3)."], "structure": {"cell": {"a": 3.93, "c": 19.261}, "sites": [["Ga", "3a", 0, 0, 0], ["Ga", "3a", 0, 0, 0.4952], ["As", "3a", 0, 0, 0.6224], ["P", "3a", 0, 0, 0.1226]], "relaxed_in": "r²SCAN", "starting_structure": "a calculated one from the Materials Project"}, "ground_state": {"method": "r²SCAN", "program": "dft", "energy_above_hull_meV_per_atom": 10, "magnetic_order": "none"}, "notes_on_the_results": {"notes": ["The conductivity would be 9% higher without four-phonon scattering, and 2% lower in the relaxation-time approximation.", "Our own correction for the longest sound waves, which phono3py's mesh samples poorly, gives 10% of the conductivity.", "A separate calculation of its harmonic spectrum, by frozen waves, found no imaginary mode at its own wavevectors.", "The remaining notes are on the crystal's structure and ground state.", "Another structure of this formula, one from Alexandria in space group I-42d, lies 6 meV per atom below the crystal."]}, "run_times": {"this_property": ["Drawing of randomly displaced supercells: 1 s on 4 vCPUs (AMD EPYC).", "r²SCAN single point, 18 runs: from 11 s to 15 s (both of those: 32 atoms, 18 k-points) on 16 vCPUs, summing to 3.9 min.", "r²SCAN single point, 136 runs: from 9 s (16 atoms, 20 k-points) to 29 s (32 atoms, 12 k-points) on 4 vCPUs (AMD EPYC), summing to 42 min.", "r²SCAN DFPT permittivity and Born charges with their ground state (4 atoms, 256 k-points, 864-point k-mesh for the density and further k-points of its own for the field's response): 62 s on 4 vCPUs (AMD EPYC).", "phono3py and FourPhonon, phonon Boltzmann transport with three-phonon scattering and randomly sampled four-phonon processes, after a fit of force constants to given forces (4 atoms, 3,249 three-phonon q-points): 2.2 min on 16 vCPUs (AMD EPYC).", "Together these used 4.5 vCPU-hours."]}}